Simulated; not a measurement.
{"formula": "GaTeSe2", "space_group": "Pm", "property": "band gap", "method": {"name": "HSE06, without phonons or spin–orbit coupling, but for the values that name the coupling", "program": "dft", "known_error": "In our tests on 150 semiconductors to which it gave 1 to 4 eV, HSE06 missed the measured gap by 0.3 eV on average, and was up to about 1 eV too narrow in ionic ones."}, "notes": ["The change that spin–orbit coupling makes to the gap is from HSE06 made self-consistent with it.", "In our tests on 16 gaps under 4 eV, HSE06 with the coupling was 0.2 eV narrower than measured on average, and it can be 1 eV narrower in an ionic crystal.", "Coordinates of k are in the reciprocal axes of the conventional cell."], "structure": {"cell": {"a": 6.653, "b": 3.958, "c": 9.073, "beta": 103.33}, "sites": [["Ga", "1a", 0, 0, 0], ["Ga", "1a", 0.5023, 0, 0.7205], ["Te", "1b", 0.0999, 0.5, 0.3556], ["Te", "1b", 0.2773, 0.5, 0.0795], ["Se", "1a", 0.4026, 0, 0.4429], ["Se", "1a", 0.8583, 0, 0.7404], ["Se", "1a", 0.8192, 0, 0.2008], ["Se", "1b", 0.3194, 0.5, 0.7813]], "relaxed_in": "r²SCAN+rVV10", "starting_structure": "a calculated one from the Alexandria database"}, "values": {"band_gap_eV": 1.3, "gap_type": "direct", "valence_top_at": "zone-boundary point k = (0, 0, 0.5)", "conduction_bottom_at": "zone-boundary point k = (0, 0, 0.5)", "least_direct_gap_eV": 1.3, "band_gap_with_spin_orbit_eV": 1.25, "least_direct_gap_with_spin_orbit_eV": 1.25}, "ground_state": {"method": "r²SCAN+rVV10", "program": "dft", "energy_above_hull_meV_per_atom": 97, "band_gap_eV": 0.82, "band_gap_with_spin_orbit_eV": 0.78, "magnetic_order": "none"}, "run_times": {"this_property": ["HSE06 single point with band energies, 2 runs (8 atoms): 10 s (18 k-points, bands at 1 k-point) and 34 s (72 k-points, bands at 4 k-points) on 16 vCPUs (AMD EPYC).", "HSE06+SOC single point with band energies (8 atoms, 18 k-points, bands at 1 k-point): 58 s on 16 vCPUs (AMD EPYC).", "Together these used 27 vCPU-minutes."]}}